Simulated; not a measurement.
{"formula": "Li2ZnSn", "space_group": "Fm-3m", "property": "phonon-limited electrical resistivity", "method": {"name": "An attempt at harmonic phonons and their coupling to the electrons by linear response in r²SCAN, without spin–orbit coupling", "program": "dft", "known_error": "In our tests, several metals that have been made had an imaginary phonon in PBEsol, and of the 48 that didn't, three had one in r²SCAN."}, "notes": ["The remaining notes are on the crystal's structure and ground state.", "A real form can lie above another if it is made at high pressure or temperature. DFT can also misrank two forms, as r²SCAN puts rutile above anatase, and hcp Co above bcc."], "caution": "The crystal's structure or ground state is in some doubt; see the notes after the results.", "values": {"resistivity_300K_microohm_cm": null}, "structure": {"cell": {"a": 6.444}, "sites": [["Li", "8c", 0.25, 0.25, 0.25], ["Zn", "4a", 0, 0, 0], ["Sn", "4b", 0.5, 0.5, 0.5]], "relaxed_in": "r²SCAN", "starting_structure": "a calculated one from the Materials Project"}, "ground_state": {"method": "r²SCAN", "program": "dft", "energy_above_hull_meV_per_atom": 112, "magnetic_order": "none"}, "notes_on_the_results": {"notes": ["No value is given. In r²SCAN it has an imaginary harmonic phonon, of 2.8i meV at q = (0.67, 0.67, 0) in the reciprocal axes of the cell that is given, but the energy's curvature along that mode is only −0.095 eV/Å². That is small enough to be an error of the meshes or the functional. In that phonon, Li has 47% of the atoms' mean square displacement, Zn 30% and Sn 23%. Of the mean square motion between Li and its nearest neighbours (Zn and Sn), nearly all is across the bonds. There were 2 runs, in which the phonons' mesh, the k-points and the Fermi surface's mesh stood for supercells of the following widths. At 14, 41 and 118 Å, a calculated phonon was imaginary, at 2.7i meV. At 14, 55 and 118 Å, a calculated phonon was imaginary, at 2.8i meV.", "The remaining notes are on the crystal's structure and ground state.", "Another structure of this formula, one from the Materials Project in space group F-43m, lies 101 meV per atom below the crystal."]}, "run_times": {"this_property": ["r²SCAN single point (4 atoms, 5×5×5 k-mesh): 3 s on 4 vCPUs (Intel Xeon).", "r²SCAN relaxation, 2 runs (4 atoms, 4 steps): 5 s (8×8×8 k-mesh) and 9 s (15×15×15 k-mesh) on 4 vCPUs (Intel Xeon).", "r²SCAN DFPT electron–phonon coupling with its ground state, Boltzmann resistivity and Eliashberg equations, stopped early after an imaginary phonon, 2 runs (4 atoms, 3×3×3 q-mesh): 31 s (9×9×9 k-mesh) and 55 s (12×12×12 k-mesh) on 16 vCPUs (Intel Xeon).", "Together these used 24 vCPU-minutes."]}}